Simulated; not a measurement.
{"formula": "C7H8ClNO6", "space_group": "P-1", "property": "band gap", "method": {"name": "HSE06, without phonons or spin–orbit coupling, but for the values that name the coupling", "program": "dft", "known_error": "In our tests on crystals of molecules or rare-gas atoms, HSE06's gap was 2 to 4.6 eV narrower than our G₀W₀'s and 3.8 narrower than one measured band gap, though 0.3 above one edge of absorption."}, "notes": ["Coordinates of k are in the reciprocal axes of the conventional cell."], "values": {"band_gap_eV": 4.61, "gap_type": "indirect, but nearly direct", "valence_top_at": "zone-boundary point k = (0.5, 0, 0)", "conduction_bottom_at": "zone-boundary point k = (0.5, 0, −0.5)", "least_direct_gap_eV": 4.63, "least_direct_gap_at": "zone-boundary point k = (0.5, 0, 0)", "band_gap_with_spin_orbit_eV": 4.61}, "structure": {"cell": {"a": 4.982, "b": 9.153, "c": 9.921, "alpha": 103.17, "beta": 96.81, "gamma": 97.81}, "sites": [["C", "2i", 0.0128, 0.1264, 0.2839], ["C", "2i", 0.1278, 0.1939, 0.4233], ["C", "2i", 0.141, 0.1625, 0.1757], ["C", "2i", 0.2457, 0.9852, 0.7539], ["C", "2i", 0.3721, 0.296, 0.4537], ["C", "2i", 0.3842, 0.2646, 0.2088], ["C", "2i", 0.5032, 0.3321, 0.3463], ["H", "2i", 0.027, 0.166, 0.507], ["H", "2i", 0.053, 0.1107, 0.0674], ["H", "2i", 0.2899, 0.6375, 0.8726], ["H", "2i", 0.3048, 0.5891, 0.6307], ["H", "2i", 0.4037, 0.3643, 0.0436], ["H", "2i", 0.463, 0.3469, 0.5618], ["H", "2i", 0.5222, 0.0881, 0.6765], ["H", "2i", 0.4811, 0.7976, 0.9828], ["O", "2i", 0.0146, 0.336, 0.9442], ["O", "2i", 0.023, 0.4647, 0.7613], ["O", "2i", 0.1632, 0.7963, 0.29], ["O", "2i", 0.3467, 0.0167, 0.6448], ["O", "2i", 0.3552, 0.04, 0.8756], ["O", "2i", 0.398, 0.6138, 0.1661], ["N", "2i", 0.5161, 0.3003, 0.0935], ["Cl", "2i", 0.1301, 0.6512, 0.187]], "relaxed_in": "r²SCAN+rVV10", "starting_structure": "a measured one from the Crystallography Open Database"}, "ground_state": {"method": "r²SCAN+rVV10", "program": "dft", "energy_above_hull_meV_per_atom": 500, "band_gap_eV": 3.83, "magnetic_order": "none"}, "notes_on_the_results": {"notes": ["Spin–orbit coupling doesn't change the gap in r²SCAN on this structure, and so is taken not to change HSE06's.", "The remaining notes are on the crystal's structure and ground state.", "Its volume ends 6% smaller than in the measured structure from which it began. The calculation leaves out thermal and zero-point expansion."]}, "run_times": {"this_property": ["HSE06 single point with band energies (46 atoms, 16 k-points, bands at 4 k-points): 27 s on 16 vCPUs (AMD EPYC).", "r²SCAN single point, 2 runs (46 atoms): 5 s (24 k-points) and 13 s (96 k-points) on 16 vCPUs (AMD EPYC).", "r²SCAN single point with band energies, 3 runs (46 atoms, 24 k-points): from 12 s (bands at 45 k-points) to 30 s (bands at 101 k-points) on 16 vCPUs, summing to 55 s.", "r²SCAN+SOC single point with band energies (46 atoms, 24 k-points, with a search for the band edges over many further k-points): 16 s on 16 vCPUs (AMD EPYC).", "Together these used 31 vCPU-minutes.", "Of these, the runs added for a study of the band edges with spin–orbit coupling (methods run: r²SCAN, r²SCAN+SOC) used 24 vCPU-minutes.", "A calculation may also rest on runs that weren't added for it."]}}